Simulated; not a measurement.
{"formula": "Ag2MgSnS4", "space_group": "P-42m", "property": "point defect", "of": {"defect": "interstitial H"}, "method": {"name": "HSE06 supercell at one k-point, with the atoms held where r²SCAN left them after a search in PBEsol, and corrected for its size", "program": "VASP 6.6.1, with our DFT code for the band gap and the permittivities, and pydefect 0.10.1 for the correction"}, "notes": ["Charges from +1 to −1 were calculated, in a supercell of 48 atoms whose images lie 10.0 Å apart. There, at one mean-value k-point, away from Γ, VASP relaxed eleven defect structures with PBEsol, and then, with r²SCAN, the best at each charge that the defect held. A relaxation stops, often at its first step in the second functional, once it is predicted to gain under 4 meV more in the first or 8 meV in the second, and that gain is counted. One that runs out of steps may have up to 50 meV left. The size correction (after Kumagai and Oba) uses a static permittivity of 8.3 to 8.6 by axis.", "Only its likeliest places were calculated, so a lower one may have been missed. Only the nearest neighbours are listed, so longer bonds may be left out.", "A shallow level's depth isn't the hybrid's own, since the model takes its mass and permittivity from the study in r²SCAN.", "The remaining notes are on the crystal's structure and ground state.", "r²SCAN puts Cu's and Ag's filled d levels too high, so such a compound's gap is typically 0.6 to 1.1 eV too narrow, and can close."], "caution": "The crystal's structure or ground state is in some doubt; see the notes after the results.", "structure": {"cell": {"a": 5.65, "c": 5.98}, "sites": [["Ag", "2e", 0.5, 0, 0], ["Mg", "1b", 0.5, 0.5, 0.5], ["Sn", "1c", 0, 0, 0.5], ["S", "4n", 0.2471, 0.2471, 0.2653]], "relaxed_in": "r²SCAN", "starting_structure": "a calculated one, made by putting other elements into a structure from the Materials Project or the Crystallography Open Database and relaxing it with the learned potential PET-OMat"}, "values": {"host_band_gap_eV": 1.59, "stable_charges": [1, 0], "further_charges_may_be_stable": true, "transition_levels": [{"charges": "+1/0", "above_valence_band_eV": 1.55, "below_conduction_band_eV": 0.04, "kind": "shallow donor"}]}, "ground_state": {"method": "r²SCAN", "program": "our DFT code", "energy_above_hull_meV_per_atom": 22, "magnetic_order": "none"}, "notes_on_the_results": {"notes": ["VASP then ran HSE06 on four of the defect's structures and on the perfect cell, with the atoms held. Those are the states that were stable in r²SCAN or might become so, and the hybrid hasn't tested any other charge. The valence-band top is the perfect cell's highest level, moved by r²SCAN's step from its k-point to the true top, and the gap of 1.6 eV is HSE06's by our DFT code. These values leave out spin–orbit coupling, which narrows the ground state's gap by 0.02 eV.", "As the Fermi level rises through the gap, the defect's charge goes from +1 to 0. (+1/0) is shallow: no deeper state of its electron was found, and a hydrogen-like model with a calculated band mass of 0.22 free-electron masses binds it by roughly 0.042 eV. No negative state was found to be stable in the gap (but no starting structure put a second electron into the first one's distortion).", "Counting from the valence-band top, the study from r²SCAN's energies, in the same gap, has (+1/0) at 1.37 eV. That study's energy at a charge of 0 isn't plain r²SCAN's, whose self-interaction tends to spread a carrier. The trapped electron's energy is taken from its orbital, as calculated in the same structure without that carrier. Not all of that study's levels are settled.", "At a charge of +1, it has 1 S at 1.35 Å, and one Ag atom has moved 0.8 Å away from it.", "The remaining notes are on the crystal's structure and ground state.", "Another structure of this formula, one from Alexandria in space group I-4, lies 17 meV per atom below the crystal."], "on_the_method": {"known_error": "This sort of defect wasn't checked systematically, but donors' levels deeper than 0.1 eV were 0.3 eV from measured ones on average, and anion vacancies' 0.5 eV."}}, "run_times": {"this_property": ["Our DFT code, r²SCAN single point (8 atoms, 48 k-points): 9 s on 4 vCPUs (Intel Xeon).", "Our DFT code, HSE06 single point with band energies (8 atoms, 5×5×5 k-mesh, bands at 3 k-points): 49 s on 16 vCPUs (AMD EPYC).", "Our DFT code, r²SCAN single point with band energies (8 atoms, 5×5×5 k-mesh, bands at 4 k-points): 13 s on 4 vCPUs (Intel Xeon).", "Our DFT code, r²SCAN DFPT Γ-point phonons, permittivity and Born charges with their ground state (8 atoms, 128 k-points, further k-points of its own for the field's response): 35 s on 16 vCPUs (AMD EPYC).", "pydefect, finite-size charge corrections, 17 runs: 2 to 3 s each on 4 vCPUs, summing to 36 s.", "Its runs, timed or not, include those on the perfect crystal, and the semilocal search for the defect's structures."]}}